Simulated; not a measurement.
{"step": "TiCpCl3* + H* → TiCl3* + CpH*", "abbreviations": {"CpH": "cyclopentadiene, C5H6", "Cp": "cyclopentadienyl, C5H5"}, "face": "Al₃Ti(110)", "about": "Part of a network of reactions for the thermal atomic layer deposition of Al3Ti on itself. The slab was cut from the crystal at rev-vdW-DF2's lattice (a = 3.833, c = 8.610 Å), and is 8.1 Å thick, with its lowest 57% of atoms held and Al outermost. In rev-vdW-DF2 it had the lowest surface energy of 23 endings of 9 low-index faces that aren't polar, each in its smallest cell, at chemical potentials midway between those of the film's equilibria with its two neighbouring solids. In rev-vdW-DF2's tests of this slab with Cl, CO and an adatom, a finer k-mesh than the energies' moved an energy of adsorption by up to 0.03 eV (1.9%), a wider cell (where the site was the same) by 0.007 eV (0.5%), and more held layers by 0.07 eV (4.5%), where the percentages are of those energies' mean size.", "method": "Plane-wave PAW DFT in our DFT code. rev-vdW-DF2 made the structures and vibrations, from starts that learned potentials proposed, and r²SCAN+rVV10, optB88-vdW and RPBE are single points on those structures. optB88-vdW is close kin to rev-vdW-DF2, so their agreement shows little, and RPBE has no dispersion, so it binds large fragments too weakly. A star marks what is adsorbed. Each fragment is alone in its cell on a clean face, where a film that grows is crowded and rough. Energies are electronic, with no zero-point energy unless they say so. The slab is Al66Ti18, with its lowest 48 atoms held, in a cell of 1.40 nm² by 27.5 Å, with a dipole correction. Its k-mesh is 2×2 shifted for structures and 3×3 shifted for energies, which are extrapolated from a Gaussian smearing of 0.2 eV. Each energy had a search for lower electronic states. rev-vdW-DF2's also tested for a magnet, and the other methods have spin only where it found one. Wavenumbers are with the slab held still, so by the reduced mass the stretch of a bond to one of its atoms is too low, by up to about half where that atom is much the lighter. Reactants and products are each at their lowest found, and apart, from runs that aren't among those timed here. For a metal complex that any cycle doses, a whole silane, H2, O2, O3 and N2O, that is only among the forms in which it lands from the gas. Atoms count as bonded within 1.22 times the sum of their covalent radii plus 0.1 Å, and hollows of different stacking aren't told apart.", "search": "The learned potential PET-MAD began 192 scans, and refined the lowest. Another learned potential climbed from 32 copies of the lowest tops. DFT tried 4 of the lowest paths, and a lower one may exist. Moves between sites and conformers are taken to be faster than the step. One calculator jumped between all these structures, which is the likely cause of any warning on its trajectory's energy. This is a second and harder search, whose top is given in place of the first one's.", "known_errors": ["Against 15 barriers of small molecules on Ru, Rh, Ir and NiAl, derived from measurements (three are those of functionals that match molecular beams, one of them RPBE), the mean absolute error was 0.41 eV (46% of the mean size) in rev-vdW-DF2, 0.50 (55%) in r²SCAN+rVV10, 0.35 (39%) in optB88-vdW and 0.16 (18%) in RPBE. On average rev-vdW-DF2 put the 7 from the gas 0.56 eV (77%) too low, the 5 splittings on the surface 0.29 eV (31%) too low and the 3 recombinations 0.28 eV (22%) too high. In rev-vdW-DF2, 29 differences between them of over 0.2 eV (0.87 on average) were 58% off, and 86% had the right sign. So rev-vdW-DF2 missed our pass mark (0.2 eV and 25%, with differences under 50% off and 85% right in sign). RPBE met it. Trends between faces are barely tested. No measured case had a halogen, a precursor or a large ligand, or was on Mo or a silicide.", "In all 26 whole reactions that were checked against tabulated enthalpies (of metal halides, carbonyls and RuO₄), all four methods put the way from the gaseous precursor to the film too far uphill, by a mean 1.6 to 1.9 eV a molecule (47% to 57% of the mean size). Their spread doesn't show this error, and how it's shared among the steps is unknown.", "A random 162 steps were searched again on PET-MAD alone, about three times as hard and from another seed. In rev-vdW-DF2 its top was over 0.1 eV lower (about 14% of a typical barrier) in 24, and that much higher in 11. Only 10 of the lower ones were converged saddles that lead to the products, and those were at most 0.5 eV lower.", "As a test of the program alone, VASP made r²SCAN+rVV10 single points on the same structures for 1099 steps of smaller fragments without spin. Its barriers differed from our DFT code's by a mean 0.004 eV (0.6% of their mean size), and by at most 0.03."], "outcome": "The top is a saddle that was converged on DFT's forces, with a negative curvature along its mode. DFT relaxations from its two sides gave the structures before and after it. Those could stop at 0.05 eV/Å, so either may be a shelf and no true minimum.", "top_above_the_reactants_eV": {"rev-vdW-DF2": 0.94, "r²SCAN+rVV10": 1.17, "optB88-vdW": 1.0, "RPBE": 1.26, "range": "0.32 eV, 29% of their mean size (0.23 eV without RPBE)"}, "reaction_energy_eV": {"rev-vdW-DF2": -0.21, "r²SCAN+rVV10": -0.08, "optB88-vdW": -0.12, "RPBE": 0.13, "range": "0.34 eV, 252% of their mean size (0.13 eV without RPBE)", "signs": "differ, but only by RPBE's"}, "rates": {"about": "By transition-state theory, at kT/h over the highest in free energy of the top and the two sides, with no tunnelling, diffusion or count of equivalent paths. Where two fragments meet, a constant is per site, and is to be multiplied by both coverages. The adsorbate's atoms vibrate harmonically on a rigid slab, with imaginary modes and those under 50 cm⁻¹ raised to that, which understates the entropy of what is loosely bound.", "°C": [200, 300, 400], "forward": {"rev-vdW-DF2_zero_point_change_to_the_top_eV": -0.07, "rev-vdW-DF2_prefactor_over_the_top_at_300_°C_per_s": "2.3e+12", "log10_rate_constant_per_s": {"rev-vdW-DF2": [3.1, 4.8, 6.0], "r²SCAN+rVV10": [0.6, 2.8, 4.2], "optB88-vdW": [2.4, 4.2, 5.5], "RPBE": [-0.3, 1.9, 3.5], "range": [3.4, 2.9, 2.5], "range_without_RPBE": [2.5, 2.0, 1.8]}}, "backward": {"rev-vdW-DF2_zero_point_change_to_the_top_eV": -0.14, "rev-vdW-DF2_prefactor_over_the_top_at_300_°C_per_s": "9.6e+12", "log10_rate_constant_per_s": {"rev-vdW-DF2": [2.2, 4.2, 5.5], "r²SCAN+rVV10": [1.2, 3.3, 4.8], "optB88-vdW": [2.4, 4.3, 5.7], "RPBE": [2.4, 4.3, 5.7], "range": [1.2, 1.0, 0.9], "range_without_RPBE": [1.2, 1.0, 0.9]}}}, "in_rev-vdW-DF2": {"apart": {"TiCpCl3*": "Cl to 1 Al (×2)", "H*": "H to 2 Al and 1 Ti", "TiCl3*": "Ti to 4 Al and 1 Ti; Cl to 1 Al (×3)", "CpH*": "C to 1 Al (×2)"}, "along_the_path": {"before": {"eV_against_the_top_on_the_structures_mesh": -1.3, "parting_Ti1–C6_Å": 2.33, "forming_C4–H15_Å": 3.04, "bonded": "Ti to 1 Al; Cl to 1 Al (×3); H to 1 Al"}, "top": {"eV_against_the_top_on_the_structures_mesh": 0.0, "parting_Ti1–C6_Å": 2.57, "forming_C4–H15_Å": 1.49, "bonded": "Ti to 4 Al and 1 Ti; Cl to 1 Al (×3); H to 1 Al"}, "after": {"eV_against_the_top_on_the_structures_mesh": -0.87, "parting_Ti1–C6_Å": 4.42, "forming_C4–H15_Å": 1.11, "bonded": "Ti to 4 Al and 1 Ti; Cl to 1 Al (×3)"}}, "at_the_top": {"bonds_to_the_slab_Å": {"Ti1–Al(s)": [2.79, 3.04, 3.07, 3.19], "Ti1–Ti(s)": [3.0], "Cl12–Al(s)": [2.33], "Cl13–Al(s)": [2.29], "Cl14–Al(s)": [2.29], "H15–Al(s)": [1.94]}, "own_bonds_Å": {"Ti1–C4": 2.6, "C2–C4": 1.46, "Ti1–C6": 2.57, "C4–C6": 1.46, "C6–C8": 1.4, "C2–C10": 1.38, "C8–C10": 1.43, "Ti1–Cl12": 2.51, "Ti1–Cl13": 2.51, "Ti1–Cl14": 2.46, "Ti1–H15": 1.88}, "bader_charge_e": -1.61, "bader_charges_e": {"Ti1": 1.36, "C2": -0.05, "C4": -0.13, "C6": -0.16, "C8": -0.03, "C10": -0.03, "Cl12": -0.78, "Cl13": -0.78, "Cl14": -0.78}, "work_function_eV": {"clean": 4.3, "with_it": 4.52}, "d_band_centre_of_the_bonded_atoms_when_clean_eV": 1.23, "largest_move_of_a_slab_atom_Å": 0.17, "wavenumbers_cm-1": "844i 41 53 61 69 106 108 110 132 139 151 157 176 195 229 237 246 268 291 546 565 655 705 759 802 808 827 890 973 986 1044 1068 1082 1114 1223 1279 1348 1390 1421 1479 3027 3104 3118 3129 3141", "structure_Å": "Ti1 0.00 0.00 1.72; C2 -2.65 -1.19 3.67; H3 -3.48 -1.74 3.23; C4 -1.24 -1.50 3.44; H5 -0.88 -2.53 3.43; C6 -0.49 -0.49 4.19; H7 0.57 -0.56 4.44; C8 -1.41 0.33 4.84; H9 -1.17 1.19 5.47; C10 -2.73 -0.09 4.49; H11 -3.65 0.39 4.81; Cl12 1.76 1.66 2.40; Cl13 1.75 -1.69 2.35; Cl14 -1.58 1.81 2.22; H15 -1.05 -1.54 1.96; Ti(s) 0.26 0.18 -1.26; Al(s) -1.11 -1.96 0.06; Al(s) 1.64 2.25 0.15; Al(s) 1.65 -1.95 0.07; Al(s) -1.11 2.31 0.03"}}, "notes": ["TiCpCl3* is taken as it lands from the gas, with no full bond from its Ti to the slab. A form with one may be much lower, and may be the one in which it lands on another face."], "doubts": ["Some of these results are doubtful; see the notes after them."], "notes_on_the_results": {"doubts": ["TiCpCl3* has a moment in r²SCAN+rVV10 that differs from rev-vdW-DF2's by over 2 μB, so that energy may include the slab's own magnetism.", "TiCl3* has a moment in r²SCAN+rVV10 that differs from rev-vdW-DF2's by over 2 μB, so that energy may include the slab's own magnetism.", "The minimum just before the top, with the reactants side by side, lies 0.42 eV below them apart, so the barrier from there is that much higher."]}, "run_times": ["a search for a fragment's poses with the learned potential PET-MAD (98 atoms): 3,530 s on 16 vCPUs (AMD EPYC 9755).", "a search for a step's saddles with the learned potential PET-MAD (99 atoms): 18,890 s on 16 vCPUs (AMD EPYC 9755).", "rev-vdW-DF2 search for a saddle and its ends in our DFT code, with the learned potential PET-MAD choosing the steps, 2 runs (99 atoms): 1,956 to 12,165 s each on 16 vCPUs (AMD EPYC 9755).", "rev-vdW-DF2 relaxation of a slab in our DFT code (84 atoms): 22 s on 16 vCPUs (AMD EPYC).", "rev-vdW-DF2 single point on a slab in our DFT code, with a search for lower electronic states, 3 runs (84 to 99 atoms): 15 to 508 s each on 16 vCPUs (AMD EPYC, AMD EPYC 9755).", "r²SCAN+rVV10 single point on a slab in our DFT code, with a search for lower electronic states, 2 runs (84 to 99 atoms): 85 to 234 s each on 16 vCPUs (AMD EPYC, AMD EPYC 9755).", "optB88-vdW single point on a slab in our DFT code, with a search for lower electronic states, 2 runs (84 to 99 atoms): 29 to 104 s each on 16 vCPUs (AMD EPYC, AMD EPYC 9755).", "RPBE single point on a slab in our DFT code, with a search for lower electronic states, 2 runs (84 to 99 atoms): 21 to 75 s each on 16 vCPUs (AMD EPYC, AMD EPYC 9755).", "searches for saddles and their ends with a learned potential, and not DFT (99 atoms): 31 s on one shared H100.", "rev-vdW-DF2 force constants of an adsorbate by finite differences in our DFT code, 3 runs (99 atoms): 1,148 to 1,446 s each on 16 vCPUs (AMD EPYC 9755)."]}